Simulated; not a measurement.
{"formula": "MgFe2O4", "space_group": "Imma", "property": "relaxed structure and ground state", "method": {"name": "vdW-DF3-opt2", "program": "VASP 6.6.1", "in_general": "The crystal is relaxed with density functional theory in VASP, a plane-wave PAW code, using vdW-DF3-opt2, a nonlocal van der Waals functional, with spin. DFT starts from a learned potential's guess (PET-MAD or PET-OMat) where that lies near the starting structure, and from the starting structure too where the guess goes far. A few collinear magnetic orders are tried wherever a moment survives, and the relaxation keeps the starting symmetry unless such an order lowers it. All this is at 0 K, for perfectly ordered crystals, without zero-point energy, spin–orbit coupling or a Hubbard U. VASP gives the energies, forces and stresses, and our own optimiser moves the atoms and the cell, with the stress corrected for the finite cutoff.", "caveats": ["This functional's exchange is a GGA's, which makes a magnetic insulator's gap far too narrow, or closes it. In our test rev-vdW-DF2 gave NiCl₂ 1.0 eV, where HSE06 gave 4.2.", "The ground state's runs didn't search the filling of the open d or f shell, so a state of lower energy, perhaps with a gap, may have been missed.", "The real crystal is a cubic spinel that is mostly inverse, with Mg and Fe mixed on the octahedral sites. This is an ordered model of the wholly inverse one, in Imma, whose a and b axes lie at 45° to the cube's."]}, "notes": ["This functional's exchange is a GGA's, which makes a magnetic insulator's gap far too narrow, or closes it. In our test rev-vdW-DF2 gave NiCl₂ 1.0 eV, where HSE06 gave 4.2."], "structure": {"cell": {"a": 5.859, "b": 5.963, "c": 8.264}, "sites": [["Mg", "4a", 0, 0, 0], ["Fe", "4c", 0.25, 0.25, 0.25], ["Fe", "4e", 0, 0.25, 0.6219], ["O", "8h", 0, 0.0112, 0.2514], ["O", "8i", 0.2415, 0.25, 0.0149]], "relaxed_in": "vdW-DF3-opt2", "starting_structure": "a guess, made by putting its elements into the structure of NiFe2O4 from the Materials Project", "before_relaxation": {"space_group": "Imma", "cell": {"a": 5.936, "b": 5.939, "c": 8.341}, "sites": [["Mg", "4a", 0, 0, 0], ["Fe", "4c", 0.25, 0.25, 0.25], ["Fe", "4e", 0, 0.25, 0.6225], ["O", "8h", 0, 0.0135, 0.2477], ["O", "8i", 0.2404, 0.25, 0.0084]]}}, "values": {"volume_Å3_per_atom": 10.31, "density_g_per_cm3": 4.6, "formation_energy_eV_per_atom": -1.882, "band_gap_eV": 0.0, "magnetic_order": "ferrimagnetic", "net_spin_moment_μB_per_formula_unit": 0.14, "largest_atomic_spin_moment_μB": 3.34}, "notes_on_the_results": {"notes": ["Relaxed MgFe₂O₄: space group Imma, 14 atoms in the primitive cell, 10.31 Å³ per atom, 4.60 g/cm³", "Neighbours: Mg has 6 O (4 at 2.06 and 2 at 2.08 Å) [MgO₆ octahedron, angles 85 to 95°]. Fe1 has 6 O (2 at 1.94 and 4 at 2.04 Å) [FeO₆ octahedron]. Fe2 has 4 O (2 at 1.88 and 2 at 1.89 Å) [FeO₄ tetrahedron]. O1 has 3 Fe (1 at 1.88 and 2 at 2.04 Å) and 1 Mg at 2.08 Å. O2 has 2 Fe at 1.89 and 1.94 Å and 2 Mg at 2.06 Å. The shortest Fe–Fe distance is 2.93 Å, Mg–Fe 2.94 Å and Mg–Mg 2.98 Å.", "Formation energy: −1.882 eV per atom, from hcp Mg (space group P6_3/mmc), ferromagnetic bcc Fe (space group Im-3m) and O₂ molecules.", "Magnetism: ferrimagnetic, with a net moment of 0.14 μB per formula unit (μ₀M = 0.022 T). Spins are parallel out to 2.93 Å, and opposed in all of the Fe1–Fe2 pairs at 3.40 Å and in all at 3.49 Å. The moments within atomic spheres, whose radii are about 0.4 of each atom's shortest bond and so grow with it, are Fe1 −3.34, Fe2 3.26, O2 0.05 μB.", "This is the lowest state found from 26 collinear starts. On one structure close to the final one, rougher runs with fewer k-points give the states these energies in meV per Fe, by the share of pairs that are opposed: this order (none of Fe1–Fe1 at 2.93 Å, all of Fe1–Fe2 at 3.40 Å, all at 3.49 Å and none of Fe2–Fe2 at 3.60 Å), −286; none of Fe1–Fe1 at 2.93 Å, none of Fe1–Fe2 at 3.40 Å, all at 3.49 Å and all of Fe2–Fe2 at 3.60 Å, −117; all of Fe1–Fe1 at 2.93 Å, half of Fe1–Fe2 at 3.40 Å, half at 3.49 Å and none of Fe2–Fe2 at 3.60 Å, −87; parallel (1.4 to 3.3 μB on Fe), 0. With each relaxed and with the full k-points, this state lies 165 meV per Fe below the state whose large Fe spins are parallel. The list leaves out further states, from −82 up.", "Band gap (vdW-DF3-opt2): none, as the valence and conduction bands overlap, by at least 0.46 eV. The density of states at the Fermi level, averaged over about 0.1 eV, is 0.21 per eV per atom. Its spin polarisation is 8%, in favour of the minority spin. It isn't a half-metal: the minority spin has a gap of 0.57 eV, but the Fermi level lies 0.22 eV below it."]}, "run_times": {"this_calculation": ["The learned potential PET-OMat, first guess at the structure, which DFT may not use (14 atoms): 10 s on 4 vCPUs (AMD EPYC).", "VASP, vdW-DF3-opt2 single point, 20 runs (14 atoms): from 88 s (45 k-points, spin-polarised, light settings) to 15 min (5×5×5 k-mesh, spin-polarised, light settings) on 16 vCPUs, summing to 94 min.", "VASP, vdW-DF3-opt2 single point, 13 runs (28 atoms, spin-polarised, light settings): from 3.6 min to 25 min (both of those: 54 k-points) on 32 vCPUs, summing to 1.8 h.", "The learned potential PET-OMat, finite-difference Hessian to precondition DFT's relaxation, 6 runs: from 10 s (14 atoms) to 14 s (28 atoms) on 4 vCPUs (AMD EPYC), summing to 71 s.", "VASP, vdW-DF3-opt2 relaxation, 4 runs (14 atoms, 5×5×5 k-mesh, spin-polarised): from 18 min to 26 min (both of those: 6 steps) on 16 vCPUs, summing to 88 min.", "VASP, vdW-DF3-opt2 relaxation, 2 runs (28 atoms, spin-polarised): 21 min (72 k-points, 3 steps) and 65 min (36 k-points, 9 steps) on 32 vCPUs (AMD EPYC).", "VASP, vdW-DF3-opt2 single point with band energies (14 atoms, 7×7×7 k-mesh, bands at 584 k-points, spin-polarised): 40 min on 16 vCPUs (AMD EPYC).", "Together these used 161 vCPU-hours."]}}